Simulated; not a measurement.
{"material": "amorphous B₄₀H₂₇C₂₃N₁₀ at 1.783 g/cm³", "family": "covalent amorphous films", "design": {"base": "B", "second": "N", "second_percent": 10, "third": "H", "third_percent": 27, "fourth": "C", "fourth_percent": 23, "packing": 70}, "nominal_atomic_percent": {"B": 40.0, "C": 23.0, "H": 27.0, "N": 10.0}, "method": "One cell of this glass, which learned potentials quenched from the melt and DFT then relaxed. One cell's values scatter about the glass's. Springs hindered gas molecules from forming while it was hot, and where there is Si they also hinder any O from bonding to C or H. The density is an input. So fast a quench leaves far more dangling bonds than a real film has, and the composition may really crystallise or unmix. VASP then calculated the cells in r²SCAN+rVV10 at one k-point, without spin. A cell counts as relaxed if no force is over 0.15 eV/Å. A learned potential proposes how the ions follow a strain or a field, and directions in which it slides are pinned. That can leave one cell's modulus a fifth too high. The moduli are Voigt's averages, an upper bound. Neighbours are counted within 0.4 Å of the sum of their covalent radii but not across four-membered rings, and their means are over the atoms other than hydrogen. The mean bond length averages each kind of bond's median, and leaves out bonds to hydrogen. The formation energy is from the elements' crystals and molecules, whose runs had their own cutoff and k-meshes, with no correction. The electrons' responses are plain r²SCAN's. The spectrum is of independent electrons on a finer mesh, with the empty bands raised by HSE06's shift. The index is at 633 nm, from ε∞ in a finite field, with that spectrum's dispersion. A defect's absorption can pull a cell's index below √ε∞.", "check_against_measurements": {"summary": "Against measurements on deposited films, at their measured densities, this method's mean error, and its root-mean-square error in a change, were: Young's modulus 15% high and 31% (9 cases, and 4 with no value); index 31% high and 76% (10 cases, and 7 with no value); dielectric constant κ 4% low and 23% (13 cases, and 1 with no value). Over amorphous materials of all sorts, they were 1% high and 2% for 50 bond lengths, and 1% high and 13% for 53 coordination numbers. The index did no better than predicting no change. No formation energy or thermal conductivity was compared.", "properties": {"Young's modulus": {"bar": "missed, with an error in a change of 31%, against a bar of 22% and 143% for predicting no change", "least_change_taken_as_resolved": "37%"}, "dielectric constant κ": {"bar": "missed, with an error in a change of 23%, against a bar of 15% and 40% for predicting no change", "least_change_taken_as_resolved": "27%"}, "mean bond length": {"bar": "missed, with an error in a change of 2.7% among films, against a bar of 2% and 22% for predicting no change", "least_change_taken_as_resolved": "4%"}, "mean coordination number": {"bar": "missed, with an error in a change of 13% (15% among films), against a bar of 10% and 69% for predicting no change", "least_change_taken_as_resolved": "17%"}}, "failed": {"refractive index": "an error in a change of 76%, against a bar of 3.5% and 18% for predicting no change"}}, "atoms_in_the_cell": {"B": 49, "C": 28, "H": 33, "N": 12}, "density_g_per_cm3": 1.783, "youngs_modulus_gpa": 116.294, "mean_coordination": 3.775, "mean_bond_length_angstrom": 1.6, "formation_energy_ev_per_atom": -0.067, "pressure_gpa": -1.542, "bulk_modulus_gpa": 77.392, "shear_modulus_gpa": 46.534, "failures": [], "structure_from_the_learned_potential": {"cubic_cell_side_angstrom": 9.98, "positions_angstrom": {"B": [[0.243, 6.386, 7.623], [2.456, 3.138, 2.805], [0.314, 7.659, 9.186], [0.213, 1.686, 2.905], [2.944, 1.609, 2.272], [5.282, 8.621, 7.421], [5.811, 6.523, 1.571], [7.436, 0.21, 9.794], [9.453, 4.958, 8.054], [6.961, 4.871, 5.274], [9.917, 9.469, 8.948], [5.757, 8.868, 0.094], [5.916, 8.493, 2.683], [8.752, 1.736, 2.156], [3.298, 2.269, 6.282], [8.634, 6.235, 4.478], [7.626, 8.713, 8.005], [3.697, 7.651, 1.513], [9.263, 9.52, 6.134], [4.425, 6.728, 3.654], [0.348, 6.408, 0.511], [9.166, 3.4, 8.675], [8.692, 9.007, 0.411], [2.954, 1.2, 3.969], [8.663, 0.821, 8.546], [9.487, 7.691, 2.814], [9.132, 0.684, 0.199], [1.591, 3.015, 4.745], [1.824, 5.669, 9.585], [1.849, 4.128, 7.117], [4.563, 9.18, 4.831], [8.44, 8.765, 2.065], [6.759, 0.705, 1.879], [2.433, 5.716, 2.718], [7.748, 6.975, 9.747], [5.399, 1.376, 5.112], [0.228, 4.826, 9.625], [1.63, 0.625, 2.766], [4.682, 5.476, 6.132], [5.329, 3.411, 6.653], [3.459, 8.651, 9.033], [7.547, 9.75, 4.291], [7.404, 2.422, 3.936], [7.363, 7.678, 5.88], [9.969, 2.166, 0.846], [9.161, 6.357, 9.071], [0.233, 4.499, 3.185], [2.922, 4.887, 4.662], [1.426, 2.078, 1.789]], "C": [[1.15, 5.099, 8.165], [1.649, 7.217, 9.797], [1.692, 4.365, 5.553], [4.895, 3.343, 9.296], [2.728, 8.112, 0.345], [5.415, 5.727, 2.885], [7.281, 2.116, 2.383], [9.352, 7.654, 4.38], [8.78, 4.838, 3.702], [4.556, 5.444, 7.693], [7.225, 9.439, 2.764], [0.647, 7.685, 5.196], [6.974, 1.184, 4.925], [0.921, 3.09, 3.314], [3.239, 4.394, 3.223], [5.326, 4.102, 8.059], [6.803, 5.971, 0.495], [7.956, 3.817, 4.559], [7.381, 8.5, 9.534], [4.691, 4.386, 2.716], [4.182, 9.017, 6.31], [6.086, 0.463, 0.514], [8.868, 9.552, 7.629], [8.387, 8.653, 5.127], [5.264, 7.99, 1.374], [5.217, 8.082, 4.014], [0.233, 6.642, 2.029], [0.856, 7.265, 6.468]], "H": [[7.015, 2.945, 1.726], [3.911, 1.283, 1.671], [1.819, 7.611, 6.852], [3.545, 5.458, 8.093], [7.392, 1.364, 5.922], [6.152, 5.72, 9.619], [5.7, 3.276, 0.042], [8.205, 5.047, 2.779], [4.67, 4.051, 1.683], [2.702, 8.942, 8.172], [2.723, 5.09, 0.134], [4.624, 2.316, 9.055], [3.16, 6.752, 5.527], [3.655, 9.878, 6.714], [0.14, 0.252, 5.696], [1.493, 9.468, 2.469], [6.368, 5.55, 3.388], [4.816, 0.529, 3.275], [6.379, 4.404, 8.177], [8.863, 2.132, 8.119], [3.408, 8.246, 6.387], [4.046, 3.803, 9.795], [2.962, 2.807, 8.329], [5.044, 6.309, 8.156], [8.612, 3.513, 5.397], [1.062, 9.847, 8.877], [2.241, 9.023, 0.73], [7.307, 5.029, 0.721], [5.222, 3.603, 3.257], [0.877, 5.062, 5.362], [5.465, 1.256, 0.142], [1.461, 8.242, 4.728], [5.948, 7.637, 4.69]], "N": [[3.261, 6.888, 2.655], [9.694, 3.383, 9.951], [1.003, 5.613, 2.653], [2.483, 1.95, 5.135], [5.655, 4.503, 5.702], [3.794, 6.08, 5.092], [4.859, 8.74, 8.801], [7.509, 6.254, 5.379], [4.779, 2.143, 6.17], [6.633, 8.2, 7.052], [2.658, 2.98, 7.384], [4.41, 0.605, 4.21]]}}, "structure_relaxed_by_dft": {"cubic_cell_side_angstrom": 9.98, "positions_angstrom": {"B": [[0.323, 6.544, 7.655], [2.466, 3.023, 2.832], [0.295, 7.73, 9.202], [0.161, 1.551, 2.977], [2.852, 1.451, 2.282], [5.314, 8.641, 7.456], [5.781, 6.528, 1.596], [7.392, 0.204, 9.869], [9.482, 5.071, 8.021], [6.949, 4.874, 5.249], [9.925, 9.535, 9.034], [5.74, 8.897, 0.143], [5.912, 8.455, 2.739], [8.734, 1.596, 2.109], [3.339, 2.276, 6.27], [8.66, 6.223, 4.477], [7.621, 8.791, 8.045], [3.682, 7.633, 1.547], [9.284, 9.55, 6.157], [4.402, 6.674, 3.688], [0.335, 6.436, 0.496], [9.135, 3.497, 8.581], [8.753, 9.082, 0.448], [3.058, 1.256, 3.957], [8.736, 0.921, 8.528], [9.479, 7.65, 2.838], [9.031, 0.819, 0.193], [1.579, 2.946, 4.741], [1.787, 5.678, 9.595], [1.842, 4.145, 7.071], [4.575, 9.177, 4.85], [8.453, 8.688, 2.055], [6.749, 0.683, 1.93], [2.411, 5.657, 2.704], [7.693, 7.01, 9.701], [5.45, 1.373, 5.129], [0.226, 4.873, 9.583], [1.471, 0.53, 2.717], [4.664, 5.468, 6.134], [5.358, 3.432, 6.656], [3.477, 8.619, 9.029], [7.561, 9.721, 4.301], [7.421, 2.415, 3.938], [7.397, 7.677, 5.904], [0.093, 2.247, 0.628], [9.12, 6.426, 9.015], [0.224, 4.432, 3.175], [2.876, 4.83, 4.624], [1.335, 2.073, 1.8]], "C": [[1.153, 5.132, 8.129], [1.633, 7.279, 9.797], [1.625, 4.324, 5.512], [4.882, 3.37, 9.303], [2.746, 8.114, 0.362], [5.4, 5.697, 2.9], [7.299, 2.105, 2.389], [9.408, 7.645, 4.39], [8.787, 4.815, 3.704], [4.578, 5.46, 7.698], [7.207, 9.411, 2.788], [0.716, 7.678, 5.169], [7.013, 1.168, 4.931], [0.868, 2.993, 3.297], [3.23, 4.312, 3.206], [5.335, 4.12, 8.063], [6.729, 6.019, 0.465], [7.941, 3.81, 4.56], [7.374, 8.577, 9.592], [4.71, 4.332, 2.749], [4.225, 9.028, 6.328], [6.045, 0.491, 0.56], [8.843, 9.659, 7.649], [8.418, 8.646, 5.159], [5.243, 8.014, 1.408], [5.198, 8.043, 4.059], [0.261, 6.601, 1.998], [0.937, 7.342, 6.458]], "H": [[7.029, 2.935, 1.725], [3.781, 1.084, 1.636], [1.921, 7.674, 6.809], [3.586, 5.506, 8.143], [7.439, 1.375, 5.926], [6.013, 5.906, 9.607], [5.681, 3.316, 0.061], [8.22, 5.04, 2.776], [4.75, 3.937, 1.735], [2.724, 8.822, 8.134], [2.687, 5.115, 0.163], [4.612, 2.338, 9.063], [3.086, 6.671, 5.51], [3.624, 9.837, 6.746], [0.183, 0.26, 5.717], [1.371, 9.353, 2.408], [6.374, 5.538, 3.378], [4.889, 0.527, 3.275], [6.392, 4.409, 8.199], [8.857, 2.21, 8.028], [3.554, 8.161, 6.369], [4.027, 3.837, 9.794], [3.03, 2.897, 8.295], [5.11, 6.337, 8.081], [8.587, 3.503, 5.411], [1.055, 9.968, 8.912], [2.317, 9.076, 0.716], [7.173, 5.025, 0.605], [5.232, 3.593, 3.372], [0.791, 5.007, 5.33], [5.483, 1.341, 0.215], [1.545, 8.153, 4.632], [5.897, 7.618, 4.795]], "N": [[3.228, 6.852, 2.68], [9.673, 3.44, 9.87], [0.992, 5.517, 2.6], [2.513, 1.907, 5.138], [5.65, 4.522, 5.695], [3.752, 6.016, 5.09], [4.872, 8.78, 8.834], [7.532, 6.253, 5.375], [4.823, 2.153, 6.166], [6.671, 8.191, 7.098], [2.702, 3.031, 7.349], [4.469, 0.613, 4.203]]}}, "run_times": ["melt and quenches on learned NEPs in LAMMPS, and an anneal on PET-MAD-S 1.6, 6 runs (122 atoms): 5,360 to 6,363 s each on 4 vCPUs (AMD EPYC).", "r²SCAN+rVV10 relaxation in VASP, 6 runs (122 atoms): 328 to 891 s each on 16 vCPUs (AMD EPYC, Intel Xeon).", "r²SCAN response to a field in VASP, 4 runs (122 atoms): 956 to 1,902 s each on 16 vCPUs (AMD EPYC).", "r²SCAN+rVV10 force constants in VASP, 3 runs (122 atoms): 709 to 800 s each on 16 vCPUs (AMD EPYC).", "r²SCAN+rVV10 elastic constants in VASP, 6 runs (122 atoms): 580 to 1,493 s each on 16 vCPUs (AMD EPYC, Intel Xeon).", "HSE06 levels in VASP, 4 runs (122 atoms): 49 to 127 s each on 16 vCPUs (AMD EPYC, Intel Xeon).", "r²SCAN optical spectrum in VASP, 4 runs (122 atoms): 326 to 566 s each on 16 vCPUs (AMD EPYC).", "r²SCAN+rVV10 force constants in VASP, with no result: 345 s on 16 vCPUs (AMD EPYC)."]}